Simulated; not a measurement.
{"formula": "Ti5Ru4Pd", "space_group": "P4/mmm", "property": "electric field gradients and quadrupole couplings", "method": {"name": "r²SCAN", "program": "our DFT code", "known_error": "In our tests on 74 crystals, 83 quadrupole couplings of various elements lay typically 10% from the measured ones, and within 25% four times in five, though small ones can be far off."}, "notes": ["The gradients are for atoms at rest. Vzz is the tensor's principal value of largest size. A coupling is the size of eQVzz/h, for the isotope's tabulated quadrupole moment Q (Stone, IAEA, INDC(NDS)-0833, 2021). A site's number counts its element's sites in the structure's order.", "The gradient at Pd is what is left of large parts that cancel. In our repeats of gradients over 0.3 × 10²¹ V/m² that passed our other checks, our DFT code's and VASP's sizes differed by over a quarter at 3 of 36 sites of Pd and 12 of 55 of Pt."], "caution": "Some of these results are doubtful; see the notes after them.", "values": {"sites": {"Ti1": {"Vzz_1e21_V_per_m2": -0.22, "asymmetry": 0.0, "Vzz_axis": "along c", "isotope": "49Ti", "quadrupole_coupling_size_MHz": 1.33, "highest_NQR_line_MHz": 0.284}, "Ti2": {"Vzz_1e21_V_per_m2": -0.19, "asymmetry": 0.0, "Vzz_axis": "along c", "isotope": "49Ti", "quadrupole_coupling_size_MHz": 1.11, "highest_NQR_line_MHz": 0.238}, "Ti3": {"Vzz_1e21_V_per_m2": 1.19, "asymmetry": 0.0, "Vzz_axis": "along c", "isotope": "49Ti", "quadrupole_coupling_size_MHz": 7.13, "highest_NQR_line_MHz": 1.53}, "Ru1": {"Vzz_1e21_V_per_m2": null}, "Ru2": {"Vzz_1e21_V_per_m2": 0.83, "asymmetry": 0.0, "isotope": "101Ru", "quadrupole_coupling_size_MHz": 9.21, "highest_NQR_line_MHz": 2.76}, "Pd": {"Vzz_1e21_V_per_m2": -1.47, "asymmetry": 0.0, "isotope": "105Pd", "quadrupole_coupling_size_MHz": 23.5, "highest_NQR_line_MHz": 7.06}}}, "structure": {"cell": {"a": 3.082, "c": 15.413}, "sites": [["Ti", "1a", 0, 0, 0], ["Ti", "2g", 0, 0, 0.1976], ["Ti", "2g", 0, 0, 0.3938], ["Ru", "2h", 0.5, 0.5, 0.0992], ["Ru", "2h", 0.5, 0.5, 0.2983], ["Pd", "1d", 0.5, 0.5, 0.5]], "relaxed_in": "r²SCAN", "starting_structure": "a calculated one from the Alexandria database"}, "ground_state": {"method": "r²SCAN", "program": "our DFT code", "energy_above_hull_meV_per_atom": 30, "magnetic_order": "none"}, "notes_on_the_results": {"notes": ["In 10²¹ V/m², Vzz comes out as −0.14 (asymmetry 0.00) at Ru1. That isn't given as a value, since it changes much with the k-points.", "At Ti1, a coarser mesh of k-points changes the gradient by 13%.", "At Ti2, a coarser mesh of k-points changes the gradient by 12%.", "At Ru2 and Pd, a coarser mesh of k-points may change the gradient by up to a quarter, or by 0.04 × 10²¹ V/m² where it is small."]}, "run_times": {"this_property": ["Our DFT code, r²SCAN single point with electric field gradients, 2 runs (10 atoms): 11 s (1,350 k-points) and 20 s (2,704 k-points) on 16 vCPUs (AMD EPYC)."]}}